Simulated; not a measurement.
{"formula": "Ba2Pd4Si3", "space_group": "Cmce", "property": "optical response and colour of a metal", "method": {"name": "r²SCAN", "program": "dft", "known_error": "In our tests on 21 metals, its reflectance near 633 nm missed the measured one by 4 percentage points in the median, but by 19 to 28 in copper, TiN and AuAl₂, and in an earlier test by 38 in VN."}, "notes": ["The spectrum is that of independent particles, without local fields or spin–orbit coupling. The free electrons' damping isn't calculated, but taken as 0.1 eV. The transitions between bands are smeared by 0.1 eV, and their lifetimes, which would smooth peaks and dips, are left out.", "A reflectance is a flat surface's at normal incidence, and the colour is that of its mirror reflection in daylight. They and ε are means over polarisations. The film is free-standing and has that mean ε, and the sunlight is AM1.5G. The sphere is far smaller than the wavelength, and a value for a range is a mean over photon energy.", "The lowest plasmon is taken as the first energy at which ε₁ rises through zero with an ε₂ under 2, or under 5 if that zero is sharp. The strongest peak of energy loss can lie far higher. Over 8 eV ε₁ often grazes zero, so the plasmon can be many eV wide, and another zero could have counted. Its energy hasn't been tested against measurement."], "caution": "The crystal's structure or ground state is in some doubt; see the notes after the results.", "structure": {"cell": {"a": 5.552, "b": 16.995, "c": 7.687}, "sites": [["Ba", "8f", 0, 0.1057, 0.3962], ["Pd", "8e", 0.25, 0.4286, 0.25], ["Pd", "8f", 0, 0.2145, 0.0203], ["Si", "4a", 0, 0, 0], ["Si", "8e", 0.25, 0.2824, 0.25]], "relaxed_in": "r²SCAN", "starting_structure": "a guess, made by putting other elements into a known structure and scaling its cell"}, "values": {"unscreened_plasma_energy_of_free_electrons_eV": 3.0, "least_unscreened_plasma_energy_over_polarisations_eV": 1.91, "polarisation_of_plasmon_and_onset": "along c", "lowest_plasmon_eV": 12.73, "interband_onset_eV": null, "reflectance_percent": {"450 nm": 45, "550 nm": 50, "633 nm": 53, "650 nm": 52}, "permittivity_at_633_nm": {"ε1": -1.0, "ε2": 18}, "interband_ε2": {"0.5 eV": 54, "0.75 eV": 34, "1 eV": 23, "1.25 eV": 22, "1.5 eV": 20, "2 eV": 17, "3 eV": 8.7, "5 eV": 7.7}, "plasmonic_quality_−ε1/ε2_at_633_nm": 0.06, "colour_CIELAB": {"L*": 76, "a*": 0, "b*": 6, "C*": 6}, "sunlight_absorbed_by_an_opaque_piece_percent": 46, "daylight_through_a_10_nm_film_percent": 30, "width_of_hyperbolic_range_eV": 0.0, "absorption_of_a_small_sphere_in_water_um2_per_um3": {"400 to 700 nm": 21, "700 to 1350 nm": 6.4}, "mean_interband_ε2_from_800_to_2500_nm": 28}, "ground_state": {"method": "r²SCAN", "program": "dft", "energy_above_hull_meV_per_atom": 213, "magnetic_order": "none"}, "notes_on_the_results": {"notes": ["The free electrons' plasma energy is 3.00 eV (3.2 along a, 1.9 along b and 3.7 along c). The plasmon is given for light polarised along c, where the crystal conducts best. That polarisation's ε₁ first rises through zero at 1.72 eV, but with an ε₂ of 18 that is too damped to count as a plasmon. The lowest zero that is sharp, or has little loss, is the plasmon at 12.73 eV.", "For light polarised along c, the ε₂ of the transitions between bands is already over 1 at 0.3 eV, the lowest energy that is looked at, so no onset is given. A clear window, in which it stays under 1 just above the plasmon, is looked for only where the plasmon lies under 5 eV.", "At 633 nm, by axis, ε is −2.4 + 16i along a, 1.3 + 16i along b and −2.0 + 21i along c. Depending on the polarisation, it reflects 53% along a, 48% along b and 56% along c, a contrast of 8 points.", "The absorption of a small sphere of it in water has no strong, clear peak between 0.5 and 5 eV, but rises to 56 μm² per μm³ by 5 eV. The sphere's plasmon needs ε₁ near −3.5 and a small ε₂.", "From 0.34 eV to 2.48 eV, ε₁ is negative for one polarisation and positive for another, and that is the widest of several such stretches. But to count as hyperbolic it has to be larger in size than ε₂ in both, and no such range is 0.05 eV wide. Within that stretch it comes nearest at 1.12 eV, where ε is −0.52 + 22i along a, 5.0 + 22i along b and −5.7 + 23i along c.", "The remaining notes are on the crystal's structure and ground state.", "The crystal's relaxation moved far from the starting structure."]}, "run_times": {"this_property": ["r²SCAN single point with independent-particle optics (18 atoms, 162 k-points, 270 bands, k·p interpolation between the k-points): 81 s on 16 vCPUs (AMD EPYC)."]}}